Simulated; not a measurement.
{"formula": "CeMgSn2", "space_group": "I-42m", "property": "Bader charges", "method": {"name": "r²SCAN, with Bader's analysis of the density", "program": "our DFT code", "known_error": "In our tests on over 100 crystals, our DFT code's and VASP's mean charges of an element differed by 0.01 e in the median, and by about 0.3 e at most, in perchlorates, where our DFT code's match a calculation with all the electrons."}, "notes": ["Sites are numbered by element in the order of the structure's list, and are given only where an element's atoms differ by 0.05 e or more.", "A Bader charge is not an oxidation state: in a salt it's usually smaller, and in an alloy it also counts how the atoms share the space.", "Our own script averages the atoms' charges, and gives any maximum of the density on a bond between two like atoms of a non-metal or metalloid to those atoms.", "Electrons between the atoms, as in an electride, count as an atom's unless the density has a maximum there.", "The values leave out spin–orbit coupling.", "The remaining notes are on the crystal's structure and ground state.", "r²SCAN leaves the 4f electron of trivalent Ce at the Fermi level, which can make an insulator a metal. A partly filled 4f shell has several states in r²SCAN, and a calculation can end in one that is up to 0.1 eV per atom above the lowest.", "r²SCAN can give a metal moments that are too large, or that the real one lacks, and can choose the wrong order."], "caution": "The crystal's structure or ground state is in some doubt; see the notes after the results.", "structure": {"cell": {"a": 8.307, "c": 12.385}, "sites": [["Ce", "4d", 0, 0.5, 0.25], ["Ce", "4e", 0, 0, 0.1581], ["Mg", "8i", 0.1671, 0.1671, 0.3954], ["Sn", "8f", 0.3228, 0, 0], ["Sn", "8i", 0.1924, 0.1924, 0.6555]], "relaxed_in": "r²SCAN", "starting_structure": "a calculated one from the Open Quantum Materials Database"}, "values": {"mean_charges_e": {"Ce": 1.3, "Mg": 1.42, "Sn": -1.36}, "charges_of_unlike_sites_e": {"Sn1": -0.95, "Sn2": -1.78}, "mean_basin_volumes_Å3": {"Ce": 23.6, "Mg": 8.8, "Sn": 37.3}}, "ground_state": {"method": "r²SCAN", "program": "our DFT code", "energy_above_hull_meV_per_atom": 8, "magnetic_order": "ferromagnetic", "kind_of_order_is_decided_in_this_method": false}, "notes_on_the_results": {"notes": ["The remaining notes are on the crystal's structure and ground state.", "The magnetic order is undecided, since the states that were compared may fill their orbitals differently.", "Spin–orbit coupling takes the ground state's density of states at the Fermi level from 0.23 to 0.93 per eV per atom. So large a change may come from a sharp peak, and is then unreliable."]}, "run_times": {"this_property": ["Our DFT code, r²SCAN single point with Bader charges (16 atoms, 200 k-points, spin-polarised): 3.4 min on 16 vCPUs (AMD EPYC)."]}}